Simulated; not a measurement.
{"formula": "CaBi2S2F4", "space_group": "I4/mmm", "property": "band gap under pressure", "method": {"name": "r²SCAN, from cells of slightly less and more volume with the shape and atoms relaxed, at 0 K", "program": "dft", "known_error": "In our tests of r²SCAN on nine mostly stiff crystals without moments, the gap's dE/d ln V was on average 1.0 eV from the measured one and its dE/dP 7 meV per GPa, though a soft crystal's error per GPa can be many times that."}, "notes": ["The slopes leave out spin–orbit coupling, which can change them.", "The remaining notes are on the crystal's structure and ground state.", "Without spin–orbit coupling, the gap in r²SCAN of a compound of Pb, Bi or Po can be far wider than the real one, as it is in PbTe and Bi₂Te₃.", "With spin–orbit coupling a gap in r²SCAN is usually too narrow, so it needn't be nearer the real one than the gap without."], "caution": "Some of these results are doubtful; see the notes after them.", "structure": {"cell": {"a": 3.906, "c": 19.394}, "sites": [["Ca", "2a", 0, 0, 0], ["Bi", "4e", 0, 0, 0.3451], ["S", "4e", 0, 0, 0.1995], ["F", "8g", 0, 0.5, 0.0689]], "relaxed_in": "r²SCAN", "starting_structure": "a calculated one, made by putting other elements into a structure from the Materials Project or the Crystallography Open Database and relaxing it with the learned potential PET-OMat"}, "values": {"gap_slope_with_pressure_meV_per_GPa": -5.2, "gap_slope_with_log_volume_eV": 0.51, "least_direct_gap_slope_with_log_volume_eV": 0.79, "hydrostatic_bulk_modulus_GPa": 98.2}, "ground_state": {"method": "r²SCAN", "program": "dft", "energy_above_hull_meV_per_atom": 22, "band_gap_eV": 2.37, "band_gap_with_spin_orbit_eV": 1.62, "magnetic_order": "none"}, "notes_on_the_results": {"notes": ["With 2% less and more volume (steps of 0.02 in ln V), and the shape and atoms relaxed, the pressure changes by +2.05 and −1.87 GPa, which is a bulk modulus of 98.2 GPa. Each 1% of volume changes a by 0.34% and c by 0.31%.", "The r²SCAN gap changes by −13 meV when squeezed and by +7 meV when stretched, so dE/d ln V is 0.51 eV and dE/dP is −5.2 meV per GPa. The two sides differ, so that slope is rough.", "The least direct gap changes by −17 meV when squeezed and by +15 meV when stretched, so its dE/d ln V is 0.79 eV and its dE/dP is −8.1 meV per GPa.", "A small strain leads to a lower energy, so the structure may be unstable, and these results are for it with its symmetry kept.", "A slope of under 1 eV in the volume is within the method's error, so even its sign is unsure."]}, "run_times": {"this_property": ["r²SCAN relaxation in a fixed cell, 5 runs (9 atoms, 256 k-points): from 12 s (2 steps) to 18 s (4 steps) on 4 vCPUs (AMD EPYC), summing to 74 s.", "r²SCAN single point with band energies, 3 runs (9 atoms, bands at 30 k-points): from 7 s (72 k-points) to 8 s (64 k-points) on 4 vCPUs (AMD EPYC), summing to 22 s.", "Together these used 6.4 vCPU-minutes."]}}